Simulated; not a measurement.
{"formula": "FeAuZn6", "space_group": "P4/mmm", "property": "Mössbauer parameters", "of": {"nucleus": "197Au"}, "method": {"name": "r²SCAN", "program": "dft", "known_error": "In our tests on ten salts, and no alloy, its splittings missed the measured ones by 0.4 mm/s on average, and by as much where they were small."}, "notes": ["The parameters are for atoms at rest. They are calculated with harder PAW data than usual. Velocities are for the γ ray of 77.3 keV. The splitting has the sign of eQVzz, for the ground level's tabulated quadrupole moment Q of +547 mb (Stone, IAEA, INDC(NDS)-0833, 2021).", "The hyperfine field rests on the calculated magnetic order, leaves out its orbital and dipolar parts, which can be as large, and isn't given as a value. It has hardly been tested at this nucleus, and may be several times off.", "Spin–orbit coupling is left out, which can move the gradients at and beside Au. In our tests it moved some heavy elements' by next to nothing, and Bi's in Bi₂Se₃ by over half.", "The gradients are those of the magnetic state, whose order, uneven filling of the orbitals or slight distortion can give a site a gradient or an asymmetry that the structure's symmetry forbids.", "The line was fitted to shifts from −1.47 to +2.45 mm/s, so one outside that range may be further off.", "The remaining notes are on the crystal's structure and ground state.", "r²SCAN puts the magnetic metals Cr, Fe and Co too low in energy beside many of their compounds, so one that has been made can seem unstable, most of all where that element is among its competing phases.", "r²SCAN can give a metal moments that are too large, or that the real one lacks, and can choose the wrong order."], "values": {"sites": {"Au": {"isomer_shift_mm_per_s": null, "contact_hyperfine_field_T": null}}}, "structure": {"cell": {"a": 3.874, "c": 7.466}, "sites": [["Fe", "1a", 0, 0, 0], ["Au", "1b", 0, 0, 0.5], ["Zn", "1c", 0.5, 0.5, 0], ["Zn", "1d", 0.5, 0.5, 0.5], ["Zn", "4i", 0, 0.5, 0.2385]], "relaxed_in": "r²SCAN", "starting_structure": "a guess, made by putting other elements into a known structure and scaling its cell"}, "ground_state": {"method": "r²SCAN", "program": "dft", "energy_above_hull_meV_per_atom": 46, "magnetic_order": "antiferromagnetic"}, "notes_on_the_results": {"notes": ["At Au the isomer shift comes out as +2.52 mm/s.", "At Au the calculation gives a quadrupole splitting of −0.01 mm/s, from Vzz = −0.131 along c and η = 0 (a coarser mesh of k-points changes it by 0.07 mm/s), with Vzz in 10²¹ V/m². The mesh changes the quadrupole splitting by more than its size, so it isn't given as a value.", "At Au the calculation gives a contact hyperfine field of zero.", "By Löwdin's projections, Au's d orbitals hold 9.76 electrons, and dxy + dx²−y² − (dxz + dyz)/2 − dz² is 0.00, with z along the axis of Vzz. These counts move charge from anions to cations, so they compare only between sites with like neighbours, and to about 0.03 electron. A positive imbalance makes Vzz more positive, but uneven p orbitals, which aren't counted, often outweigh it.", "The isomer shift is against a source in Pt, from the density at the nucleus by a straight line that is fitted to the measured shifts of 12 sites. It misses those by nearly a fifth of their range, so the shift isn't given as a value."]}, "run_times": {"this_property": ["r²SCAN single point with electric field gradients, 2 runs (16 atoms, spin-polarised, 800 eV cutoff): 64 s (392 k-points) and 73 s (864 k-points) on 16 vCPUs (AMD EPYC).", "r²SCAN single point (16 atoms, 392 k-points, spin-polarised): 28 s on 16 vCPUs (AMD EPYC).", "Together these used 44 vCPU-minutes."]}}